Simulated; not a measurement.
{"formula": "SrCaMgSbP", "space_group": "Cmc2_1", "property": "lattice thermal conductivity", "of": {"temperature_K": 600}, "method": {"name": "the phonons' Boltzmann equation with three-phonon, four-phonon and isotope scattering, and wave-like tunnelling between branches, on forces from r²SCAN+rVV10", "program": "The DFT code, phono3py 4.13 and FourPhonon 1.3, with our own scripts for the force constants", "known_error": "In our test of r²SCAN near 300 K on 44 crystals that are bonded in three dimensions, it lay typically 13% above single crystals' measured values and 50% above polycrystals', and one in ten was off by a factor of 2."}, "notes": ["The crystal is taken as perfectly ordered, and any mixing of its elements on one kind of site, as in a solid solution, would usually lower the conductivity, and greatly if their masses differ widely.", "The conductivity is a mean over directions, for the perfect lattice as it is at 0 K, whether or not that survives to this temperature.", "The force constants were fitted to the forces in 142 randomly displaced supercells, with Born charges found by perturbation theory with r²SCAN.", "The strongest bonds set the cubic forces' share, which says little of a loosely held atom.", "The carriers' medians are weighted by the heat that each mode carries, and that of the free path needn't be the product of the other two. These medians follow whichever modes still carry the heat, so more scattering can raise them.", "Branches are counted from the lowest at each wavevector.", "The phonons' mesh has 810 wavevectors, and a listed mode's share of the heat is that of all its equivalent wavevectors together. The modes nearest Γ also stand for the longer waves that the mesh misses, so their shares, and those of the lowest frequencies, depend on the mesh.", "Tunnelling between branches is in the conductivity, and is left out of the shares of the heat and of the medians.", "Wavevectors q are in the reciprocal axes of the conventional cell. After ≡ comes the shortest equivalent one.", "The values leave out spin–orbit coupling.", "The remaining notes are on the crystal's structure and ground state.", "The gap in r²SCAN+rVV10 is typically 20 to 30% too narrow, by our tests."], "values": {"conductivity_W_per_m_K": 1.6, "conductivity_by_axis_W_per_m_K": {"a": 2.2, "b": 1.2, "c": 1.3}, "isotopically_pure_conductivity_W_per_m_K": 1.6, "conductivity_in_100_nm_grains_W_per_m_K": 1.2, "conductivity_by_axis_within_one_100_nm_grain_W_per_m_K": {"a": 1.8, "b": 0.88, "c": 1.0}, "frequency_below_which_heat_is_carried_in_100_nm_grains_cm-1": {"50%": 51, "90%": 163}, "percent_of_heat_by_the_lowest_three_branches_in_100_nm_grains": 67, "lattice_thermal_diffusivity_mm2_per_s": 1.1, "isochoric_heat_capacity_MJ_per_m3_K": 1.44, "heat_carriers": {"median_free_path_nm": 18, "median_speed_km_per_s": 2.3, "median_lifetime_ps": 7.4, "percent_of_heat_capacity_that_carries_half_the_heat": 0.93}, "frequency_below_which_heat_is_carried_cm-1": {"50%": 44, "90%": 122}, "percent_of_heat_by_frequency_cm-1": {"0 to 25": 18, "25 to 50": 42, "50 to 75": 17, "75 to 100": 10, "100 to 125": 4, "125 to 150": 1, "150 to 175": 2, "175 to 200": 1, "200 to 225": 2, "over 225": 4}, "percent_of_heat_by_branch": {"1": 27, "2": 22, "3": 24, "4": 5, "5": 4, "6": 3, "7 to 30": 14}, "modes_that_carry_the_most_heat": [{"branch": 3, "at": "q = (1/15, 0, 0)", "equivalent_wavevectors": 2, "frequency_cm-1": 26, "speed_km_per_s": 5.0, "lifetime_ps": 35, "percent_of_heat": 3.7}, {"branch": 1, "at": "q = (1/15, 0, 1/9)", "equivalent_wavevectors": 4, "frequency_cm-1": 18, "speed_km_per_s": 2.4, "lifetime_ps": 66, "percent_of_heat": 2.9}, {"branch": 3, "at": "q = (1/15, 0, 1/9)", "equivalent_wavevectors": 4, "frequency_cm-1": 35, "speed_km_per_s": 4.9, "lifetime_ps": 15, "percent_of_heat": 2.7}, {"branch": 3, "at": "q = (0, 1/3, 1/9)", "equivalent_wavevectors": 4, "frequency_cm-1": 35, "speed_km_per_s": 3.9, "lifetime_ps": 19, "percent_of_heat": 2.6}, {"branch": 3, "at": "q = (0, 0, 1/9)", "equivalent_wavevectors": 2, "frequency_cm-1": 20, "speed_km_per_s": 4.1, "lifetime_ps": 34, "percent_of_heat": 2.2}, {"branch": 3, "at": "q = (1/15, 1/3, 1/9)", "equivalent_wavevectors": 8, "frequency_cm-1": 46, "speed_km_per_s": 4.4, "lifetime_ps": 7.1, "percent_of_heat": 2.0}, {"branch": 2, "at": "q = (1/15, 1/3, 1/9)", "equivalent_wavevectors": 8, "frequency_cm-1": 26, "speed_km_per_s": 2.7, "lifetime_ps": 18, "percent_of_heat": 1.9}, {"branch": 3, "at": "q = (0, 1/3, 0)", "equivalent_wavevectors": 2, "frequency_cm-1": 29, "speed_km_per_s": 4.1, "lifetime_ps": 18, "percent_of_heat": 1.8}], "heat_capacity_weighted_anharmonic_linewidth_percent_of_frequency": 3.0, "cubic_forces_at_classical_thermal_displacements_percent_of_harmonic": 26, "four_phonon_percent_of_heat_carrying_phonons_scattering": 8, "tunnelling_percent_of_conductivity": 9}, "structure": {"cell": {"a": 4.42, "b": 16.774, "c": 7.64}, "sites": [["Sr", "4a", 0, 0.2158, 0], ["Ca", "4a", 0, 0.0372, 0.3718], ["Mg", "4a", 0, 0.4034, 0.2028], ["Sb", "4a", 0, 0.4323, 0.5782], ["P", "4a", 0, 0.1656, 0.6154]], "relaxed_in": "r²SCAN+rVV10", "starting_structure": "a calculated one from the Open Quantum Materials Database"}, "ground_state": {"method": "r²SCAN+rVV10", "program": "dft", "energy_above_hull_meV_per_atom": 15, "magnetic_order": "none"}, "notes_on_the_results": {"notes": ["The conductivity would be 8% higher without four-phonon scattering, and 1% lower in the relaxation-time approximation.", "Our own correction for the longest sound waves, which phono3py's mesh samples poorly, gives 11% of the conductivity.", "The grains' walls are taken to scatter every phonon. The conductivity in grains includes 0.14 W/(m K) of tunnelling, which was calculated again with the walls' scattering added to the modes' widths. The values by axis within one grain include tunnelling.", "Tunnelling isn't calculated again for the mean values without four-phonon scattering and with one isotope of each element, but is held at 0.14 W/(m K).", "By the fitted force constants, the lowest optical mode at Γ is 56 cm⁻¹, with 45% of its kinetic energy on Sb and 44% on Sr; and the lowest mode of the waves that double the cell, at the zone-boundary point q = (1, 0, 0) ≡ (0, 1, 0), is 40 cm⁻¹, moving the atoms mostly along c, with 62% of its kinetic energy on Sb and 17% on Ca. Under 40 cm⁻¹ the fit can be off by tens of cm⁻¹, and can hide a weak instability. A mode can be low because its atoms are heavy, so these shares needn't show which atom is held most loosely.", "A separate calculation of its harmonic spectrum, by frozen waves, found no imaginary mode at its own wavevectors."]}, "run_times": {"this_property": ["Drawing of randomly displaced supercells: 2 s on 4 vCPUs (AMD EPYC).", "r²SCAN+rVV10 single point, 146 runs: from 5 s (30 atoms, 2×2×2 k-mesh) to 31 s (50 atoms, 18 k-points) on 16 vCPUs (AMD EPYC), summing to 29 min.", "r²SCAN DFPT permittivity and Born charges with their ground state (10 atoms, 80 k-points, further k-points of its own for the field's response): 38 s on 16 vCPUs (AMD EPYC).", "phono3py and FourPhonon, phonon Boltzmann transport with three-phonon scattering and randomly sampled four-phonon processes, after a fit of force constants to given forces (10 atoms, 810 three-phonon q-points): 3.3 min on 16 vCPUs (Intel Xeon).", "Together these used 8.7 vCPU-hours."]}}